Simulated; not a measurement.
{"material": "amorphous SiO₂/largely crystalline HfO₂ with an oxide layer of 75% W and 25% Sr", "family": "dipole layers between amorphous silica and largely crystalline hafnia", "design": {"dopant": "W", "codopant": "Sr", "share": 25}, "added_cations_1e14_per_cm2": {"Sr": 1.81, "W": 5.44}, "method": "Learned potentials made this structure. NEP89 quenched the two films, and PET-MAD relaxed them, and then, with every mass set to 25 u, melted the middle of the stack at 5000 K, held it at 3200 K for 4.5 ps, cooled it to 1400 K in 9 ps and then to 100 K, and relaxed it. r²SCAN at 500 eV (PAW, Γ point, dipole correction) then relaxed it for up to 12 steps, towards 0.12 eV/Å. Atoms tagged 0 stayed where the potentials put them, and those tagged 2 moved as one body. The undoped stacks' and crystalline oxides' values were calculated beforehand in the DFT code, with the same PAW files. A threshold shift is the vacuum step of a blank, which is the same stack with a layer of HfO₂, less this stack's.", "check_against_measurements": "This method missed its check: for six elements, differences between mean shifts were 0.32 V off, where 0.25 was allowed and predicting no change gives 0.44. That supports a large change's direction, and not its size. The other quantities are unchecked. Measured with Sr alone, in other stacks: the most negative of five caps of unknown dose (Kirsch et al., Applied Physics Letters, 2008), whose shifts were 0.25 to 0.6 V in size (Sivasubramani et al., VLSI Symposium 2007). No measured shift was compared for W.", "limits": "There is no silicon channel, gate metal or fixed charge, and the layer was put at the interface by hand. The potentials have no explicit long-range electrostatics. PET-MAD's energies favour large dipoles more than r²SCAN's do, so it probably exaggerates differences between layers. The slab's free faces can set its gap. The melt's height is fixed by an assumed volume for each oxide, which the added thickness mostly repeats.", "note": "This is one small glass. Its step scatters from glass to glass by 0.6 to 1.2 V, depending on the layer, so only the mean of many is a prediction. A state's shares are as the DFT code divides it among the atoms, and another division would give other shares.", "zero_of_the_shifts": "The blank only adds HfO₂ to HfO₂, which should shift nothing, yet its vacuum step lies 0.26 ± 0.05 V from that of the stack with no layer, for an unknown cause. So the zero of these shifts is unsure by about that much, and those from the blank were mostly more negative than the measured ones.", "threshold_shift_of_all_cells_V": {"mean": -0.501, "standard_error": 0.077, "cells": 128, "mean_from_the_stack_with_no_layer": -0.236}, "r2SCAN": {"vacuum_step_hafnia_less_silica_eV": -0.919, "slab_gap_eV": 2.86, "highest_filled_state_shares": {"O": 0.94, "Si": 0.04, "Hf": 0.0, "W": 0.01, "Sr": 0.01}, "lowest_empty_state_shares": {"O": 0.38, "Si": 0.01, "Hf": 0.01, "W": 0.6, "Sr": 0.0}, "threshold_shift_V": -1.008, "largest_force_left_eV_per_angstrom": 0.086, "dopants": {"Sr": {"effective_coordination_number": 4.86, "oxygen_bond_angstrom": 2.539, "share_of_its_oxygens_on_Si": 0.8, "share_of_its_oxygens_on_Hf": 0.0}, "W": {"effective_coordination_number": 4.16, "oxygen_bond_angstrom": 1.814, "share_of_its_oxygens_on_Si": 0.14, "share_of_its_oxygens_on_Hf": 0.36}}, "Si_O_Si_bridges": 46, "oxygens_on_one_Si": 5, "O_O_bonds": 0}, "structure_from_the_learned_potentials": {"cell_angstrom": [10.5, 10.5, 30.0], "elements": "O O O O Si O O Si Si Si O O Si O O O O Si Si O O O O O Si Si O Si O O O O O Si Si Si O Si Si Si Si O O O O O O Si O O O O O O O O O O Si Si Si O O Si O O Si O O O Si O O O O O Hf O O Hf O O O O Hf O O O O O O O Hf O Hf O Hf O O Hf O O Hf Hf Hf Hf O Hf Hf O O Hf O O Hf O O O O O O Hf Hf O Hf O O O O O Hf Hf Hf O O Hf O Hf O O Hf O O O O O O W Sr O O O O O O O W W O O O Sr O W O O W O O W O O", "tags": "1011010000011000100100010110010101111111100011011001010111101110100100012111122221221221111122111222111211122112121221212111211212122222122112221111111111111111111111111111", "positions_angstrom": [[2.112, 6.77, 10.297], [8.428, 9.501, 7.206], [1.435, 2.562, 9.195], [0.95, 5.607, 12.439], [6.46, 1.243, 5.73], [6.903, 8.903, 12.026], [7.334, 5.438, 5.447], [0.918, 10.482, 6.244], [5.293, 10.36, 7.974], [8.407, 6.592, 5.905], [3.147, 2.494, 5.813], [8.941, 4.908, 12.145], [8.121, 9.199, 11.105], [2.041, 4.934, 5.783], [6.105, 4.55, 7.696], [6.341, 0.931, 7.322], [4.805, 10.317, 9.561], [0.314, 2.493, 8.056], [7.405, 8.448, 7.902], [2.197, 9.737, 9.747], [0.814, 1.424, 6.966], [8.409, 8.034, 5.074], [5.873, 8.886, 7.513], [4.824, 5.263, 9.901], [0.693, 5.272, 6.651], [6.423, 2.188, 10.354], [5.916, 1.578, 11.79], [3.574, 0.929, 5.858], [9.287, 2.164, 8.45], [5.164, 2.698, 9.451], [3.861, 0.274, 7.334], [3.842, 9.575, 11.823], [2.281, 0.068, 5.346], [0.795, 9.439, 9.027], [2.113, 6.6, 11.905], [10.431, 4.694, 11.547], [2.912, 4.117, 10.865], [0.78, 6.56, 9.385], [8.898, 0.961, 9.557], [7.391, 4.456, 11.994], [3.414, 10.458, 10.574], [7.872, 6.982, 7.397], [10.147, 10.115, 5.295], [5.003, 0.852, 5.06], [1.687, 8.006, 12.638], [0.104, 8.024, 9.399], [0.218, 3.897, 7.315], [5.702, 2.619, 13.032], [2.847, 1.443, 11.02], [9.927, 5.966, 5.88], [1.153, 6.205, 7.878], [7.353, 3.491, 10.655], [7.592, 0.254, 5.069], [8.801, 7.977, 14.157], [3.555, 4.084, 7.823], [7.277, 1.174, 9.459], [3.671, 6.215, 12.215], [7.084, 3.441, 13.24], [1.994, 2.81, 10.691], [6.264, 4.364, 6.065], [4.372, 4.855, 11.49], [10.248, 0.114, 9.272], [10.393, 5.381, 10.054], [4.898, 4.13, 8.737], [8.704, 0.233, 11.051], [6.743, 2.852, 5.615], [3.355, 4.049, 6.198], [0.569, 3.187, 11.493], [0.94, 9.397, 7.448], [4.732, 4.597, 5.509], [8.635, 9.6, 5.597], [7.612, 8.622, 9.536], [4.557, 9.537, 23.125], [5.658, 7.183, 17.978], [0.634, 7.915, 20.733], [8.422, 4.256, 21.27], [9.732, 4.273, 19.588], [7.326, 0.791, 24.885], [2.028, 9.535, 22.919], [0.786, 2.538, 24.507], [7.326, 7.793, 24.896], [8.336, 5.997, 19.304], [7.326, 4.286, 24.891], [4.882, 4.291, 24.933], [4.454, 0.824, 19.661], [4.882, 7.785, 24.936], [4.561, 2.54, 23.12], [8.428, 7.751, 21.264], [8.41, 0.8, 21.214], [0.676, 4.319, 21.103], [5.601, 2.457, 19.251], [3.171, 9.594, 19.572], [6.031, 2.538, 24.514], [9.804, 9.537, 23.128], [4.346, 4.135, 19.407], [5.239, 2.083, 14.497], [7.002, 2.523, 20.784], [4.884, 0.79, 24.936], [7.277, 6.046, 22.936], [6.029, 9.537, 24.517], [9.395, 4.0, 17.498], [5.902, 7.629, 20.762], [9.669, 0.846, 19.482], [0.781, 6.038, 24.51], [1.741, 2.557, 20.827], [1.722, 9.583, 20.905], [0.588, 0.726, 21.011], [3.443, 7.788, 23.405], [6.025, 6.039, 24.517], [0.35, 2.564, 19.323], [0.853, 10.001, 18.666], [8.69, 7.789, 23.418], [3.192, 4.288, 21.225], [7.276, 9.539, 22.932], [7.13, 6.045, 20.895], [4.56, 6.04, 23.117], [10.138, 4.292, 24.938], [6.737, 2.51, 16.763], [2.079, 7.791, 24.883], [3.714, 0.499, 17.624], [9.806, 6.041, 23.124], [1.874, 6.021, 20.744], [7.083, 9.542, 20.745], [3.162, 0.861, 21.307], [3.446, 4.289, 23.402], [8.646, 9.482, 19.381], [3.099, 2.549, 19.345], [2.033, 2.54, 22.919], [3.427, 6.01, 19.326], [2.079, 4.285, 24.876], [4.35, 7.927, 19.445], [3.448, 0.788, 23.402], [8.694, 4.29, 23.416], [10.139, 0.789, 24.936], [9.808, 2.542, 23.124], [0.784, 9.535, 24.509], [3.155, 7.749, 21.259], [8.696, 0.789, 23.414], [2.079, 0.786, 24.873], [0.573, 7.744, 14.945], [9.6, 7.6, 19.425], [2.03, 6.044, 22.923], [10.137, 7.786, 24.94], [7.281, 2.544, 22.93], [0.422, 5.944, 19.249], [4.553, 3.633, 12.551], [4.841, 7.45, 15.39], [5.206, 3.277, 16.011], [5.333, 7.8, 10.812], [1.932, 10.039, 15.827], [5.311, 4.844, 15.1], [5.888, 4.467, 20.681], [0.104, 10.18, 13.513], [9.471, 8.369, 11.672], [3.644, 2.967, 16.609], [5.355, 4.719, 17.499], [8.643, 2.538, 16.795], [2.352, 9.833, 17.516], [8.321, 2.49, 19.291], [9.874, 5.396, 15.39], [5.65, 9.639, 19.272], [3.445, 9.123, 14.12], [6.159, 5.507, 11.891], [10.404, 8.525, 13.27], [9.056, 2.581, 15.151], [5.923, 0.785, 21.128], [5.779, 6.371, 16.397], [3.07, 8.2, 17.545], [9.377, 1.016, 17.384], [9.49, 7.02, 15.669], [7.499, 6.585, 15.98], [9.679, 7.62, 17.36]]}, "structure_after_r2SCAN": {"cell_angstrom": [10.5, 10.5, 30.0], "elements": "O O O O Si O O Si Si Si O O Si O O O O Si Si O O O O O Si Si O Si O O O O O Si Si Si O Si Si Si Si O O O O O O Si O O O O O O O O O O Si Si Si O O Si O O Si O O O Si O O O O O Hf O O Hf O O O O Hf O O O O O O O Hf O Hf O Hf O O Hf O O Hf Hf Hf Hf O Hf Hf O O Hf O O Hf O O O O O O Hf Hf O Hf O O O O O Hf Hf Hf O O Hf O Hf O O Hf O O O O O O W Sr O O O O O O O W W O O O Sr O W O O W O O W O O", "tags": "1011010000011000100100010110010101111111100011011001010111101110100100012111122221221221111122111222111211122112121221212111211212122222122112221111111111111111111111111111", "positions_angstrom": [[2.102, 6.732, 10.329], [8.428, 9.501, 7.206], [1.458, 2.575, 9.178], [0.902, 5.567, 12.425], [6.46, 1.243, 5.73], [6.874, 8.803, 12.014], [7.334, 5.438, 5.447], [0.918, 10.482, 6.244], [5.293, 10.36, 7.974], [8.407, 6.592, 5.905], [3.147, 2.494, 5.813], [8.927, 4.841, 12.117], [8.134, 9.081, 11.134], [2.041, 4.934, 5.783], [6.105, 4.55, 7.696], [6.341, 0.931, 7.322], [4.822, 10.306, 9.557], [0.314, 2.493, 8.056], [7.405, 8.448, 7.902], [2.247, 9.662, 9.721], [0.814, 1.424, 6.966], [8.409, 8.034, 5.074], [5.873, 8.886, 7.513], [4.804, 5.217, 9.937], [0.693, 5.272, 6.651], [6.424, 2.155, 10.309], [5.912, 1.523, 11.721], [3.574, 0.929, 5.858], [9.287, 2.164, 8.45], [5.174, 2.672, 9.399], [3.861, 0.274, 7.334], [3.866, 9.466, 11.788], [2.281, 0.068, 5.346], [0.823, 9.432, 9.031], [2.099, 6.555, 11.94], [10.411, 4.639, 11.511], [2.925, 4.05, 10.928], [0.78, 6.552, 9.392], [8.929, 0.916, 9.554], [7.379, 4.378, 11.994], [3.432, 10.398, 10.577], [7.872, 6.982, 7.397], [10.147, 10.115, 5.295], [5.003, 0.852, 5.06], [1.665, 7.917, 12.74], [0.112, 8.026, 9.417], [0.218, 3.897, 7.315], [5.729, 2.499, 13.023], [2.826, 1.372, 11.006], [9.927, 5.966, 5.88], [1.153, 6.205, 7.878], [7.34, 3.46, 10.629], [7.592, 0.254, 5.069], [8.796, 7.208, 14.185], [3.555, 4.084, 7.823], [7.313, 1.131, 9.46], [3.658, 6.153, 12.26], [7.108, 3.338, 13.219], [1.998, 2.76, 10.69], [6.264, 4.364, 6.065], [4.39, 4.782, 11.553], [10.339, 0.163, 9.283], [10.39, 5.36, 10.036], [4.898, 4.13, 8.737], [8.745, 0.089, 11.007], [6.743, 2.852, 5.615], [3.355, 4.049, 6.198], [0.552, 3.137, 11.464], [0.94, 9.397, 7.448], [4.732, 4.597, 5.509], [8.635, 9.6, 5.597], [7.624, 8.558, 9.535], [4.748, 8.595, 23.204], [5.802, 6.298, 18.024], [0.831, 6.994, 20.761], [8.622, 3.309, 21.335], [9.915, 3.341, 19.644], [7.517, -0.151, 24.964], [2.219, 8.593, 22.998], [0.977, 1.596, 24.586], [7.516, 6.851, 24.976], [8.522, 5.065, 19.375], [7.516, 3.344, 24.97], [5.073, 3.349, 25.012], [4.651, -0.115, 19.738], [5.073, 6.843, 25.015], [4.752, 1.598, 23.199], [8.632, 6.813, 21.334], [8.611, -0.129, 21.27], [0.867, 3.381, 21.158], [5.779, 1.534, 19.353], [3.351, 8.657, 19.629], [6.222, 1.596, 24.593], [9.995, 8.595, 23.207], [4.529, 3.211, 19.531], [5.363, 1.736, 14.4], [7.201, 1.588, 20.857], [5.074, -0.152, 25.015], [7.468, 5.104, 23.015], [6.22, 8.595, 24.596], [9.508, 3.108, 17.544], [6.096, 6.676, 20.82], [9.857, -0.089, 19.508], [0.971, 5.096, 24.589], [1.919, 1.612, 20.896], [1.924, 8.649, 20.987], [0.774, -0.222, 21.047], [3.633, 6.846, 23.484], [6.216, 5.097, 24.596], [0.528, 1.632, 19.379], [1.059, 9.113, 18.658], [8.88, 6.847, 23.497], [3.379, 3.344, 21.316], [7.466, 8.597, 23.011], [7.331, 5.112, 20.979], [4.75, 5.098, 23.196], [10.329, 3.35, 25.017], [6.816, 1.599, 16.775], [2.27, 6.849, 24.962], [3.963, -0.473, 17.702], [9.996, 5.099, 23.203], [2.05, 5.096, 20.82], [7.287, 8.608, 20.82], [3.352, -0.086, 21.382], [3.636, 3.347, 23.481], [8.835, 8.548, 19.44], [3.28, 1.623, 19.42], [2.223, 1.598, 22.998], [3.596, 5.076, 19.429], [2.27, 3.343, 24.955], [4.535, 6.989, 19.522], [3.638, -0.154, 23.481], [8.884, 3.348, 23.496], [10.33, -0.153, 25.015], [9.999, 1.6, 23.203], [0.975, 8.593, 24.588], [3.341, 6.822, 21.343], [8.887, -0.153, 23.493], [2.27, -0.156, 24.952], [0.57, 7.108, 14.95], [9.782, 6.658, 19.465], [2.22, 5.102, 23.002], [10.327, 6.844, 25.02], [7.472, 1.602, 23.009], [0.607, 5.007, 19.311], [4.569, 3.537, 12.6], [5.158, 6.912, 15.42], [5.316, 2.529, 16.167], [5.331, 7.732, 10.71], [2.228, 9.122, 15.853], [5.25, 4.204, 15.254], [6.087, 3.542, 20.773], [-0.26, 9.664, 13.986], [9.418, 8.188, 11.766], [3.809, 1.915, 16.633], [5.456, 3.829, 17.595], [8.742, 1.648, 16.854], [2.578, 8.891, 17.558], [8.488, 1.548, 19.329], [10.077, 4.625, 15.351], [5.846, 8.7, 19.371], [3.841, 8.72, 14.059], [6.127, 5.42, 11.926], [10.296, 8.084, 13.419], [9.099, 1.721, 15.199], [6.123, -0.153, 21.205], [5.89, 5.646, 16.361], [3.228, 7.229, 17.631], [9.516, 0.128, 17.408], [9.598, 6.215, 15.668], [7.635, 5.706, 16.0], [9.817, 6.705, 17.392]]}, "run_times": ["melt and quench of 2 cells with the learned potential PET-MAD, 64 runs (172 atoms): 2,326 to 5,954 s each on 4 vCPUs (AMD EPYC, Intel Xeon).", "r²SCAN relaxation, 128 runs (172 atoms): 147 to 1,812 s each on 16 vCPUs (AMD EPYC, Intel Xeon).", "HSE06 single point, 4 runs (172 atoms): 486 to 867 s each on 16 vCPUs (AMD EPYC, Intel Xeon)."]}